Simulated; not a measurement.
{"formula": "Na3MoO3N", "space_group": "Pmn2_1", "property": "relaxed structure and formation energy", "method": {"name": "r²SCAN", "program": "dft", "known_error": "On oxides and halides in our tests, it missed measured formation enthalpies by 0.07 eV per atom and volumes by 1% on average. Its competing phases and elements may have used any of our builds. Put on one zero, their energies agreed within 0.13 meV per atom in nine of ten, but about one magnetic run in fifty ended in another state."}, "notes": ["A learned potential took the relaxation's first steps, and DFT finished it. No distortion of lower symmetry was looked for, except any that an order of spins or orbitals brings, so the crystal may be unstable against one.", "The hull is built from a list of measured and predicted phases of these elements, in the same method. Most of those were relaxed by a learned potential and then loosely by DFT, which in a few left the potential's cell as it was.", "In our tests the cohesive energies of 22 transition metals missed by 0.4 eV per atom on average, and a compound carries its elements' errors in proportion.", "A label such as Na1 counts that element's sites, in the structure's order.", "The formation energy is relative to bcc Na, bcc Mo, O₂ molecules and N₂ molecules.", "Our list of phases has no other structure of this formula, so none was compared.", "In a wide-gap oxide of Ti, V, Nb, Ta, Mo or W, the gap in r²SCAN is typically 0 to 15% below the measured edge of absorption, by our tests."], "structure": {"cell": {"a": 7.281, "b": 6.204, "c": 5.554}, "sites": [["Na", "2a", 0, 0.1697, 0], ["Na", "4b", 0.2433, 0.329, 0.4977], ["Mo", "2a", 0, 0.8282, 0.4869], ["O", "2a", 0, 0.1101, 0.585], ["O", "4b", 0.208, 0.6875, 0.5868], ["N", "2a", 0, 0.8251, 0.1758]], "relaxed_in": "r²SCAN", "before_relaxation": {"source": "a measured one from the Crystallography Open Database", "space_group": "Pmn2_1", "cell": {"a": 7.246, "b": 6.25, "c": 5.639}, "sites": [["Na", "2a", 0, 0.1614, 0], ["Na", "4b", 0.244, 0.3277, 0.497], ["Mo", "2a", 0, 0.8257, 0.481], ["O", "2a", 0, 0.101, 0.5835], ["O", "4b", 0.2056, 0.6902, 0.5835], ["N", "2a", 0, 0.827, 0.1616]]}}, "values": {"formation_energy_eV_per_atom": -1.722, "energy_above_hull_meV_per_atom": 0, "cohesive_energy_eV_per_atom": 4.49, "band_gap_eV": 4.16, "gap_is_direct": false, "least_direct_gap_eV": 4.21, "density_g_per_cm3": 3.0, "volume_Å3_per_atom": 15.68, "magnetic_order": "none", "dimensions_of_bonding": 3, "is_polar": true, "nearest_neighbours_Å": {"Mo–N": 1.73, "Mo–O": 1.83, "Na–O": 2.28}, "neighbours": {"Na1": "3 O (1 at 2.33 and 2 at 2.35 Å) and 1 N at 2.35 Å [NaO₃N tetrahedron, angles 105 to 129°]", "Na2": "3 O (1 at 2.28, 1 at 2.29 and 1 at 2.31 Å) and 1 N at 2.32 Å [NaO₃N tetrahedron, angles 106 to 116°]", "Mo": "1 N at 1.73 Å and 3 O at 1.83 Å [MoNO₃ tetrahedron]", "O1": "1 Mo at 1.83 Å and 3 Na (2 at 2.28 and 1 at 2.33 Å)", "O2": "1 Mo at 1.83 Å and 3 Na (1 at 2.29, 1 at 2.31 and 1 at 2.35 Å)", "N": "1 Mo at 1.73 Å and 3 Na (2 at 2.32 and 1 at 2.35 Å)"}, "shortest_distances_of_other_pairs_Å": {"Na–Na": 3.43, "Na–Mo": 3.44}, "lowest_mixture_of_other_formulas": [{"formula": "Na4MoO2N2", "space_group": "P-1", "share_of_atoms": 0.562, "formation_energy_eV_per_atom": -1.253, "structure_is_from": "the Materials Project"}, {"formula": "Na2MoO4", "space_group": "Fd-3m", "share_of_atoms": 0.438, "formation_energy_eV_per_atom": -2.239, "structure_is_from": "the Materials Project"}], "energy_above_that_mixture_meV_per_atom": -37}, "measured": ["Measured at an unlisted temperature: a = 7.246 Å, b = 6.250 Å and c = 5.639 Å (Arumugam et al., Zeitschrift für anorganische und allgemeine Chemie 629, 939, 2003; COD 1533541). The relaxed volume is 1.8% smaller. In the measured cell, the relaxed fractional coordinates put every atom within 0.06 Å of its measured place. One Mo atom's nearest N in the measured crystal lies at 1.80 Å, and in the relaxed one those two lie 1.73 Å apart. One Na atom's nearest N in the measured crystal lies at 2.28 Å, and in the relaxed one those two lie 2.35 Å apart. Either the calculation or the measurement may be at fault, since published coordinates are often much less sure than the cell.", "Measured: volume 15.96 Å³/atom (diffraction)."], "notes_on_the_results": {"notes": ["Through its 3 O and 1 N, each Na shares corners with 8 Na (Na–O/N–Na 95 to 107°) and 4 Mo. Through its 3 O and 1 N, Mo shares corners with 12 Na.", "The relaxed crystal is itself among the listed phases, one from the Materials Project, and the Materials Project or the COD lists a sample in its space group.", "No moments survive from a start with parallel spins.", "The band gap is indirect, from a point near k = (0, 0.5, 0.3) to Γ. The least direct gap lies at a point near k = (0, 0.5, 0.37). Here k is in the reciprocal axes of the conventional cell."]}, "run_times": {"relaxation_and_ground_state": ["r²SCAN single point, 2 runs (16 atoms): 15 s (36 k-points, spin-polarised) and 19 s (160 k-points) on 4 vCPUs (AMD EPYC).", "r²SCAN relaxation (16 atoms, 36 k-points, 6 steps): 13 s on 4 vCPUs (AMD EPYC).", "r²SCAN single point with band energies (16 atoms, 36 k-points, bands at 72 k-points): 10 s on 16 vCPUs (AMD EPYC).", "r²SCAN single point with band energies, 2 runs (16 atoms, 36 k-points): 11 s (bands at 20 k-points) and 15 s (bands at 21 k-points) on 4 vCPUs (AMD EPYC).", "Together these used 7.5 vCPU-minutes."]}}